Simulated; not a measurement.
{"formula": "C6H12Cl6N8O2P6", "space_group": "P-1", "property": "band gap under pressure", "method": {"name": "r²SCAN+rVV10, from cells of slightly less and more volume with the shape and atoms relaxed, at 0 K", "program": "dft", "known_error": "In our tests of r²SCAN on nine mostly stiff crystals without moments, the gap's dE/d ln V was on average 1.0 eV from the measured one and its dE/dP 7 meV per GPa, though a soft crystal's error per GPa can be many times that."}, "notes": ["Its molecules, chains or layers are only weakly bound to one another, so the modulus, and any slope per GPa, is rough.", "The remaining notes are on the crystal's structure and ground state.", "In a crystal of molecules, the gap in r²SCAN+rVV10 was typically 35 to 45% narrower than by G₀W₀ in our tests."], "caution": "Some of these results are doubtful; see the notes after them.", "structure": {"cell": {"a": 8.016, "b": 8.458, "c": 9.208, "alpha": 104.46, "beta": 100.44, "gamma": 116.2}, "sites": [["C", "2i", 0.0428, 0.2194, 0.4243], ["C", "2i", 0.1095, 0.8701, 0.7412], ["C", "2i", 0.2437, 0.788, 0.748], ["H", "2i", 0.0729, 0.118, 0.4588], ["H", "2i", 0.0319, 0.8421, 0.8257], ["H", "2i", 0.1805, 0.3378, 0.4326], ["H", "2i", 0.1607, 0.6339, 0.711], ["H", "2i", 0.2004, 0.0241, 0.7778], ["H", "2i", 0.3461, 0.8462, 0.8685], ["P", "2i", 0.2337, 0.7775, 0.4505], ["P", "2i", 0.3261, 0.6248, 0.1951], ["P", "2i", 0.4036, 0.9902, 0.2764], ["O", "2i", 0.0171, 0.6926, 0.4533], ["N", "2i", 0.2361, 0.6054, 0.3323], ["N", "2i", 0.3054, 0.9648, 0.4092], ["N", "2i", 0.361, 0.8379, 0.6406], ["N", "2i", 0.3817, 0.8068, 0.1514], ["Cl", "2i", 0.1414, 0.3909, 0.9968], ["Cl", "2i", 0.2864, 0.0979, 0.1444], ["Cl", "2i", 0.4355, 0.4057, 0.7602]], "relaxed_in": "r²SCAN+rVV10", "starting_structure": "a measured one from the Crystallography Open Database"}, "values": {"gap_slope_with_pressure_meV_per_GPa": 8.4, "gap_slope_with_log_volume_eV": -0.11, "least_direct_gap_slope_with_log_volume_eV": -0.23, "hydrostatic_bulk_modulus_GPa": 13.0}, "ground_state": {"method": "r²SCAN+rVV10", "program": "dft", "energy_above_hull_meV_per_atom": 159, "band_gap_eV": 4.49, "magnetic_order": "none"}, "notes_on_the_results": {"notes": ["With 2% less and more volume (steps of 0.02 in ln V), and the shape and atoms relaxed, the pressure changes by +0.29 and −0.23 GPa, which is a bulk modulus of 13.0 GPa. Each 1% of volume changes a by 0.31%, b by 0.45% and c by 0.31%, and the angles too.", "The r²SCAN+rVV10 gap changes by +3 meV when squeezed and by −1 meV when stretched, so dE/d ln V is −0.11 eV and dE/dP is 8.4 meV per GPa. The two sides differ, so that slope is rough.", "The least direct gap changes by +5 meV when squeezed and by −4 meV when stretched, so its dE/d ln V is −0.23 eV and its dE/dP is 17.3 meV per GPa.", "A slope of under 1 eV in the volume is within the method's error, so even its sign is unsure."]}, "run_times": {"this_property": ["r²SCAN+rVV10 relaxation in a fixed cell, 11 runs (40 atoms, 100 k-points): from 20 s (2 steps) to 2.2 min (8 steps) on 16 vCPUs, summing to 15 min.", "r²SCAN+rVV10 single point with band energies, 3 runs (40 atoms, 3×3×3 k-mesh, bands at 55 k-points): 17 to 23 s each on 16 vCPUs (Intel Xeon), summing to 62 s.", "Together these used 4.2 vCPU-hours."]}}